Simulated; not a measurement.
{"formula": "Ga2Te2Se", "space_group": "Imm2", "property": "effective masses", "method": {"name": "r²SCAN+rVV10 without spin–orbit coupling or phonons, as the bare bands' conductivity masses, averaged over each edge's carriers at 300 K", "program": "The DFT code and BoltzTraP2 26.3.1", "known_error": "In our tests against HSE06 with spin–orbit coupling, r²SCAN's mean masses were 8% off for the electrons of 12 semiconductors and 13% off for the holes of nine, which were mostly too light."}, "notes": ["A carrier's mass is the harmonic mean over directions.", "The distance to the next band is the least at one k-point, among the states within 0.1 eV of the edge.", "Spin–orbit coupling on its heavy atoms can change the masses markedly.", "Values are capped at 50 mₑ. A heavier mass is only rough, and the interpolation's noise can make it far too light.", "Coordinates of k are in the reciprocal axes of the conventional cell.", "The remaining notes are on the crystal's structure and ground state.", "The gap in r²SCAN+rVV10 is typically 20 to 30% too narrow, by our tests.", "With spin–orbit coupling a gap in r²SCAN+rVV10 is usually too narrow, so it needn't be nearer the real one than the gap without."], "values": {"electron_mass_mₑ": 0.33, "electron_masses_by_direction_mₑ": {"along b": 0.24, "along a": 0.27, "along c": 0.84}, "electron_density_of_states_mass_mₑ": 0.59, "effective_density_of_conduction_states_at_300_K_per_cm3": 1.2e+19, "conduction_bottom_at": "near k = (0, 1, 0.28)", "distance_to_the_next_conduction_band_eV": 0.1, "hole_mass_mₑ": 0.64, "hole_masses_by_direction_mₑ": {"along a": 0.28, "along c": 0.95, "along b": "over 50"}, "hole_density_of_states_mass_mₑ": 1.8, "effective_density_of_valence_states_at_300_K_per_cm3": 5.8e+19, "valence_top_at": "Γ", "distance_to_the_next_valence_band_eV": 0.25}, "structure": {"cell": {"a": 4.118, "b": 12.163, "c": 5.855}, "sites": [["Ga", "4d", 0, 0.1542, 0], ["Te", "4d", 0, 0.3456, 0.2119], ["Se", "2a", 0, 0, 0.2428]], "relaxed_in": "r²SCAN+rVV10", "starting_structure": "a calculated one, made by putting other elements into a structure from the Materials Project or the Crystallography Open Database and relaxing it with the learned potential PET-OMat"}, "ground_state": {"method": "r²SCAN+rVV10", "program": "dft", "energy_above_hull_meV_per_atom": 17, "magnetic_order": "none"}, "notes_on_the_results": {"notes": ["Holes, whose edge lies at Γ: 0.28 mₑ along a, 0.95 along c and 60 along b, with a harmonic mean of 0.64. Their density-of-states mass, with all bands and valleys, is 1.75 mₑ. At the edge's own wavevector, the next band lies 0.29 eV lower. Among the states within 0.1 eV of the edge, that vertical distance falls to about 0.25 eV."]}, "run_times": {"this_property": ["r²SCAN+rVV10 single point with band energies, 3 runs (5 atoms, 64 k-points): from 7 s (bands at 2 k-points) to 21 s (bands at 116 k-points) on 4 vCPUs (Intel Xeon), summing to 46 s.", "r²SCAN+rVV10 single point with band energies, 4 runs (5 atoms, 64 k-points): from 5 s (bands at 320 k-points) to 15 s (bands at 253 k-points) on 16 vCPUs, summing to 38 s.", "BoltzTraP2, band interpolation and Boltzmann transport (5 atoms, 5 bands, 683 irreducible k-points): 31 s on 4 vCPUs (AMD EPYC).", "Together these used 15 vCPU-minutes."]}}